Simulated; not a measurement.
{"formula": "Ba2SrI6", "space_group": "P-62m", "property": "relaxed structure and formation energy", "method": {"name": "r²SCAN+rVV10", "program": "our DFT code"}, "notes": ["A learned potential took the relaxation's first steps, and DFT finished it. No distortion of lower symmetry was looked for, except any that an order of spins or orbitals brings, so the crystal may be unstable against one.", "The values with spin–orbit coupling rest on a further run, with no atom moved. All the others leave it out. In our tests on six compounds, our DFT code and VASP differed by 0.01 eV per atom on average in the coupling's effect on the formation energy.", "The hull is built from a list of measured and predicted phases of these elements, in the same method. Most of those were relaxed by a learned potential and then loosely by DFT, which in a few left the potential's cell as it was.", "A label such as I1 counts that element's sites, in the structure's order.", "The formation energy is relative to bcc Ba, fcc Sr (ferromagnetic in r²SCAN+rVV10, unlike the real metal; the moments lower that metal by about 8 meV per Sr atom) and solid I₂.", "The relaxed crystal is itself among the listed phases, one from the Materials Project.", "The gap of a halide in r²SCAN+rVV10 is typically 25 to 35% too narrow, by our tests.", "With spin–orbit coupling a gap in r²SCAN+rVV10 is usually too narrow, so it needn't be nearer the real one than the gap without."], "caution": "Some of these results are doubtful; see the notes after them.", "values": {"formation_energy_eV_per_atom": -2.047, "energy_above_hull_meV_per_atom": 0, "cohesive_energy_eV_per_atom": 3.73, "band_gap_eV": 3.18, "gap_is_direct": true, "least_direct_gap_eV": 3.18, "density_g_per_cm3": 5.21, "volume_Å3_per_atom": 39.79, "magnetic_order": "none", "formation_energy_with_spin_orbit_eV_per_atom": -2.029, "band_gap_with_spin_orbit_eV": 2.85, "least_direct_gap_with_spin_orbit_eV": 2.85, "dimensions_of_bonding": 3, "is_polar": false, "nearest_neighbours_Å": {"Sr–I": 3.37, "Ba–I": 3.48}, "neighbours": {"Ba": "9 I (3 at 3.48 and 6 at 3.72 Å)", "Sr": "9 I (6 at 3.37 and 3 at 3.71 Å) [SrI₉ tricapped trigonal prism]", "I1": "2 Sr at 3.37 Å and 2 Ba at 3.48 Å", "I2": "1 Sr at 3.71 Å and 4 Ba at 3.72 Å"}, "lowest_mixture_of_other_formulas": [{"formula": "BaI2", "space_group": "Pnma", "share_of_atoms": 0.667, "formation_energy_eV_per_atom": -2.096, "structure_is_from": "the Materials Project"}, {"formula": "SrI2", "space_group": "Pnma", "share_of_atoms": 0.333, "formation_energy_eV_per_atom": -1.944, "structure_is_from": "the Materials Project"}], "energy_above_that_mixture_meV_per_atom": -2}, "structure": {"cell": {"a": 9.13, "c": 4.961}, "sites": [["Ba", "2c", "1/3", "2/3", 0], ["Sr", "1b", 0, 0, 0.5], ["I", "3f", 0.2505, 0, 0], ["I", "3g", 0.5934, 0, 0.5]], "relaxed_in": "r²SCAN+rVV10", "before_relaxation": {"source": "a calculated one from the Materials Project", "space_group": "P-62m", "cell": {"a": 9.228, "c": 5.037}, "sites": [["Ba", "2c", "1/3", "2/3", 0], ["Sr", "1b", 0, 0, 0.5], ["I", "3f", 0.2509, 0, 0], ["I", "3g", 0.5958, 0, 0.5]]}}, "notes_on_the_results": {"notes": ["Through its 9 I, Ba shares faces with 5 Ba, edges with 6 Sr, and corners with 6 Ba. Through its 9 I, Sr shares faces with 2 Sr, and edges with 12 Ba.", "Another structure of this formula, one from the Materials Project in space group P4/nbm, lies 46 meV per atom above the crystal.", "Not all of this formula's structures in our list were calculated, and another may lie nearer to the crystal in energy than the one that is 46 meV per atom higher.", "No moments survive from a start with parallel spins.", "The band gap is direct, at Γ."], "on_the_method": {"known_error": "On compounds with a large volume per atom in our tests, it missed measured formation enthalpies by 0.06 eV per atom and volumes by 1.7% on average. Its competing phases and elements may have used any of our builds. Put on one zero, their energies agreed within 0.13 meV per atom in nine of ten, but about one magnetic run in fifty ended in another state."}}, "run_times": {"relaxation_and_ground_state": ["Our DFT code, r²SCAN+rVV10 single point, 2 runs (9 atoms): 12 s (36 k-points) and 13 s (45 k-points, spin-polarised) on 4 vCPUs.", "Our DFT code, r²SCAN+rVV10 relaxation, 2 runs (9 atoms): 15 s (128 k-points, 2 steps) and 28 s (45 k-points, 5 steps) on 4 vCPUs (Intel Xeon).", "Our DFT code, r²SCAN+rVV10 single point with band energies, 2 runs (9 atoms, 45 k-points): 20 s (bands at 9 k-points) and 35 s (bands at 49 k-points) on 4 vCPUs (Intel Xeon).", "Our DFT code, r²SCAN+rVV10+SOC single point with band energies (9 atoms, 36 k-points, bands at 10 k-points): 24 s on 4 vCPUs (AMD EPYC 9R45).", "Our DFT code, r²SCAN+rVV10+SOC single point with band energies (9 atoms, 36 k-points, with a search for the band edges over many further k-points): 8 s on 16 vCPUs (AMD EPYC).", "Together these used 12 vCPU-minutes."]}}